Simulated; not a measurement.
{"formula": "Zn3Al5", "space_group": "P-1", "property": "plasma frequency and Fermi velocity", "method": {"name": "r²SCAN", "program": "The DFT code and BoltzTraP2 26.3.1", "known_error": "In our tests on 28 metals, its plasma frequencies missed the measured ones by 13% in the median and were mostly too high, most of all in the magnets Fe and FeSn, at 1.7 and 2.6 times the measured."}, "notes": ["BoltzTraP2 interpolated the bands from 9571 irreducible k-points. The sums over the Fermi surface are at 300 K, without spin–orbit coupling. The plasma frequency is Drude's, unscreened. All electrons are taken to have one mean free path λ, which isn't calculated. Correlations that make electrons heavier are left out."], "caution": "Some of these results are doubtful; see the notes after them.", "structure": {"cell": {"a": 4.9, "b": 6.712, "c": 8.058, "alpha": 89.39, "beta": 100.19, "gamma": 100.44}, "sites": [["Zn", "2i", 0.1334, 0.0206, 0.3743], ["Zn", "2i", 0.2264, 0.4279, 0.4684], ["Zn", "2i", 0.3701, 0.6615, -0.0041], ["Al", "2i", 0.078, 0.3721, 0.7751], ["Al", "2i", 0.1722, 0.3201, 0.1447], ["Al", "2i", 0.2282, 0.0214, 0.9223], ["Al", "2i", 0.32, 0.7815, 0.658], ["Al", "2i", 0.5103, 0.2092, 0.6754]], "relaxed_in": "r²SCAN", "starting_structure": "a calculated one from the Alexandria database"}, "values": {"plasma_frequency_eV": 7.15, "rms_fermi_velocity_1e5_m_per_s": 9.72, "resistivity_times_mean_free_path_1e-16_ohm_m2": 10.1, "lowest_plasma_frequency_eV": 6.29, "highest_plasma_frequency_eV": 8.12, "resistivity_times_mean_free_path_along_best_axis_1e-16_ohm_m2": 8.24, "resistivity_times_mean_free_path_along_worst_axis_1e-16_ohm_m2": 12.4}, "ground_state": {"method": "r²SCAN", "program": "dft", "energy_above_hull_meV_per_atom": 91, "magnetic_order": "none"}, "notes_on_the_results": {"notes": ["The plasma frequency is 8.12 eV at 17° from [110], 6.92 at 6° from [1−10] and 6.29 at 11° from the normal to the ab plane, with a root mean square of 7.15. On their own k-mesh, these sums have 0.33 states per eV and atom at the Fermi level.", "The resistivity times λ is 8.24 × 10⁻¹⁶ Ω m² at 15° from [110], 10.5 at 6° from [1−10] and 12.4 at 9° from the normal to the ab plane, with a harmonic mean of 10.1.", "These figures aren't quite converged: between the two densest k-meshes that were used, the lowest, the middle and the highest plasma frequency differ by 0.21, 0.17 and 0.28 eV, and their root mean square by 3%.", "The remaining notes are on the crystal's structure and ground state.", "Another structure of this formula, one from Alexandria in space group P4/mmm, lies 72 meV per atom below the crystal."]}, "run_times": {"this_property": ["r²SCAN single point with band energies, 15 runs (16 atoms, 192 k-points): from 18 s (bands at 152 k-points) to 91 s (bands at 1,722 k-points) on 16 vCPUs (Intel Xeon), summing to 14 min.", "BoltzTraP2, band interpolation and Boltzmann transport, 3 runs (16 atoms, 9 bands): from 11 s (152 irreducible k-points) to 21 s (1,204 irreducible k-points) on 4 vCPUs (Intel Xeon), summing to 46 s.", "BoltzTraP2, band interpolation and Boltzmann transport, 2 runs (16 atoms, 9 bands): 32 s (3,443 irreducible k-points) and 4.4 min (9,571 irreducible k-points) on 32 vCPUs (AMD EPYC).", "Together these used 6.3 vCPU-hours."]}}